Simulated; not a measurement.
{"formula": "CaPd3V4O12", "space_group": "Im-3", "property": "magnetic ground state among collinear orders", "method": {"name": "r²SCAN", "program": "dft", "known_error": "On oxides and halides that come out as metals without a U in our tests, it told rightly whether a magnet has a net moment or is an antiferromagnet in 25 of 44, and gave moments to 32 of 38 that have no magnetic order. Its competing phases and elements may have used any of our builds. Put on one zero, their energies agreed within 0.13 meV per atom in nine of ten, but about one magnetic run in fifty ended in another state."}, "notes": ["The moments are spins alone, and a site's is that within a sphere whose radius is about 0.4 of its atom's shortest bond.", "The polarisation is averaged over about 0.1 eV.", "The measured crystal that matches it was made under high pressure, and may be only metastable at normal pressure.", "Without a U, r²SCAN can turn an insulating oxide or halide with moments into a metal.", "r²SCAN can give a metal moments that are too large, or that the real one lacks, and can choose the wrong order."], "caution": "Some of these results are doubtful; see the notes after them.", "values": {"magnetic_order": "ferromagnetic", "kind_of_order_is_decided_in_this_method": true, "net_moment_μB_per_formula_unit": 4.0, "magnetisation_T": 0.23, "site_moments_μB": {"Pd": 0.06, "V": 0.88, "O": -0.06}, "spin_polarisation_at_fermi_level_percent": 100, "whole_band_gap_of_the_insulating_spin_eV": 0.92, "list_of_orders": [{"order": "parallel spins", "energy_meV_per_magnetic_atom": 0}, {"order": "spins opposed in 1/6 of the V–V pairs at 3.69 Å and 1/3 at 5.22 Å", "energy_meV_per_magnetic_atom": 21}, {"order": "spins opposed in 1/3 of the V–V pairs at 3.69 Å and half at 5.22 Å", "energy_meV_per_magnetic_atom": 50}, {"order": "spins opposed in 1/3 of the V–V pairs at 3.69 Å and 2/3 at 5.22 Å", "energy_meV_per_magnetic_atom": 58}, {"order": "spins opposed in all of the V–V pairs at 3.69 Å and none at 5.22 Å (0.7 μB on V)", "energy_meV_per_magnetic_atom": 142}]}, "structure": {"cell": {"a": 7.389}, "sites": [["Ca", "2a", 0, 0, 0], ["Pd", "6b", 0, 0.5, 0.5], ["V", "8c", 0.25, 0.25, 0.25], ["O", "24g", 0, 0.1844, 0.2937]], "relaxed_in": "r²SCAN", "starting_structure": "a measured one from the Crystallography Open Database"}, "ground_state": {"method": "r²SCAN", "program": "dft", "energy_above_hull_meV_per_atom": 145}, "notes_on_the_results": {"notes": ["By their coarse meshes of k-points, the list's energies can be several meV off.", "The pairs that O bridges at over 140° are V–O–V at 3.69 Å (145°).", "This is the lowest state found from 12 collinear starts. The list's distances and energies, per V, are from rougher runs with fewer k-points, on the structure relaxed from parallel spins. With the two compared states relaxed and with the full k-points, the best other state of short period (spins opposed in 1/3 of the pairs at 3.69 Å and 2/3 at 5.22 Å) lies 57 meV per V higher. An order that turns over less often, as with two layers up and two down, or unevenly, as with one spin in four, lies closer to parallel spins, at +20 meV per V with the full k-points, but isn't counted as the best other state. At least one more order whose period is longer than the shortest in its direction lies closer too, and isn't counted either. The list leaves out further states, from +76 up.", "The V ions lie on a symmetry axis and, by a rough count from the net moment, may have their d level partly filled, and no run started from a Jahn–Teller distortion that alternates from ion to ion. So r²SCAN could have missed a gap that needs such a distortion, or an order of the orbitals or charges.", "It is a half-metal, with its gap in the minority spin."]}}